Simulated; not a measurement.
{"step": "Ir(acac)* + O* → Ir* + CH3C(O)2CHC(CH3)O*", "abbreviations": {"acac": "acetylacetonate, C5H7O2"}, "face": "Ir(100)", "about": "Part of a network of reactions for the thermal atomic layer deposition of Ir on itself. The slab was cut from the crystal at rev-vdW-DF2's lattice (a = 3.859 Å), and is 7.7 Å thick, with its lowest 60% of atoms held. In rev-vdW-DF2 its surface energy is 22% above that of the lowest face that was tried, (111). In rev-vdW-DF2's tests of this slab with Cl, CO and an adatom, a finer k-mesh than the energies' moved an energy of adsorption by up to 0.009 eV (0.5%), a wider cell (where the site was the same) by 0.02 eV (0.9%), and more held layers by 0.06 eV (3.3%), where the percentages are of those energies' mean size. This face is as it was cut. A real clean Ir(100) takes on a denser, nearly hexagonal top layer, which many adsorbates undo, and which wasn't calculated.", "method": "Plane-wave PAW DFT in our DFT code. rev-vdW-DF2 made the structures and vibrations, from starts that learned potentials proposed, and r²SCAN+rVV10, optB88-vdW and RPBE are single points on those structures. optB88-vdW is close kin to rev-vdW-DF2, so their agreement shows little, and RPBE has no dispersion, so it binds large fragments too weakly. A star marks what is adsorbed. Each fragment is alone in its cell on a clean face, where a film that grows is crowded and rough. Energies are electronic, with no zero-point energy unless they say so. The slab is Ir80, with its lowest 48 atoms held, in a cell of 1.19 nm² by 25 Å, with a dipole correction. Its k-mesh is 2×2 shifted for structures and 3×3 shifted for energies, which are extrapolated from a Gaussian smearing of 0.2 eV. Each energy had a search for lower electronic states. rev-vdW-DF2's also tested for a magnet, and the other methods have spin only where it found one. Wavenumbers are with the slab held still, so by the reduced mass the stretch of a bond to one of its atoms is too low, by up to about half where that atom is much the lighter. Reactants and products are each at their lowest found, and apart, from runs that aren't among those timed here. Atoms count as bonded within 1.22 times the sum of their covalent radii plus 0.1 Å, and hollows of different stacking aren't told apart.", "search": "The learned potential PET-MAD began 32 scans, and refined the lowest, which it also tried at 24 other places. Another learned potential climbed from 32 copies of the lowest tops. DFT tried 3 of the lowest paths, and a lower one may exist. Moves between sites and conformers are taken to be faster than the step. One calculator jumped between all these structures, which is the likely cause of any warning on its trajectory's energy.", "known_errors": ["Against 15 barriers of small molecules on Ru, Rh, Ir and NiAl, derived from measurements (three are those of functionals that match molecular beams, one of them RPBE), the mean absolute error was 0.41 eV (46% of the mean size) in rev-vdW-DF2, 0.50 (55%) in r²SCAN+rVV10, 0.35 (39%) in optB88-vdW and 0.16 (18%) in RPBE. On average rev-vdW-DF2 put the 7 from the gas 0.56 eV (77%) too low, the 5 splittings on the surface 0.29 eV (31%) too low and the 3 recombinations 0.28 eV (22%) too high. In rev-vdW-DF2, 29 differences between them of over 0.2 eV (0.87 on average) were 58% off, and 86% had the right sign. So rev-vdW-DF2 missed our pass mark (0.2 eV and 25%, with differences under 50% off and 85% right in sign). RPBE met it. Trends between faces are barely tested. No measured case had a halogen, a precursor or a large ligand, or was on Mo or a silicide.", "In all 26 whole reactions that were checked against tabulated enthalpies (of metal halides, carbonyls and RuO₄), all four methods put the way from the gaseous precursor to the film too far uphill, by a mean 1.6 to 1.9 eV a molecule (47% to 57% of the mean size). Their spread doesn't show this error, and how it's shared among the steps is unknown.", "A random 162 steps were searched again on PET-MAD alone, about three times as hard and from another seed. In rev-vdW-DF2 its top was over 0.1 eV lower (about 14% of a typical barrier) in 24, and that much higher in 11. Only 10 of the lower ones were converged saddles that lead to the products, and those were at most 0.5 eV lower.", "As a test of the program alone, VASP made r²SCAN+rVV10 single points on the same structures for 1099 steps of smaller fragments without spin. Its barriers differed from our DFT code's by a mean 0.004 eV (0.6% of their mean size), and by at most 0.03."], "outcome": "The top is a saddle that was converged on DFT's forces, with a negative curvature along its mode. DFT relaxations from its two sides gave the structures before and after it. Those could stop at 0.05 eV/Å, so either may be a shelf and no true minimum.", "top_above_the_reactants_eV": {"rev-vdW-DF2": 1.66, "r²SCAN+rVV10": 1.68, "optB88-vdW": 1.52, "RPBE": 1.63, "range": "0.16 eV, 10% of their mean size (0.16 eV without RPBE)"}, "reaction_energy_eV": {"rev-vdW-DF2": 0.42, "r²SCAN+rVV10": 0.44, "optB88-vdW": 0.42, "RPBE": 0.52, "range": "0.10 eV, 22% of their mean size (0.02 eV without RPBE)", "signs": "agree"}, "rates": {"about": "By transition-state theory, at kT/h over the highest in free energy of the top and the two sides, with no tunnelling, diffusion or count of equivalent paths. Where two fragments meet, a constant is per site, and is to be multiplied by both coverages. The adsorbate's atoms vibrate harmonically on a rigid slab, with imaginary modes and those under 50 cm⁻¹ raised to that, which understates the entropy of what is loosely bound.", "°C": [200, 300, 400], "forward": {"rev-vdW-DF2_zero_point_change_to_the_top_eV": 0.02, "rev-vdW-DF2_prefactor_over_the_top_at_300_°C_per_s": "2.5e+13", "log10_rate_constant_per_s": {"rev-vdW-DF2": [-4.5, -1.3, 0.9], "r²SCAN+rVV10": [-4.7, -1.5, 0.7], "optB88-vdW": [-3.0, -0.1, 1.9], "RPBE": [-4.1, -1.0, 1.1], "range": [1.7, 1.4, 1.2], "range_without_RPBE": [1.7, 1.4, 1.2]}}, "backward": {"rev-vdW-DF2_zero_point_change_to_the_top_eV": -0.04, "rev-vdW-DF2_prefactor_over_the_top_at_300_°C_per_s": "2.5e+14", "log10_rate_constant_per_s": {"rev-vdW-DF2": [1.5, 3.9, 5.5], "r²SCAN+rVV10": [1.4, 3.8, 5.5], "optB88-vdW": [3.0, 5.1, 6.6], "RPBE": [2.9, 5.0, 6.5], "range": [1.6, 1.3, 1.1], "range_without_RPBE": [1.6, 1.3, 1.1]}}}, "in_rev-vdW-DF2": {"apart": {"Ir(acac)*": "Ir to 4 Ir; C to 1 Ir (×3); O to 1 Ir", "O*": "O to 2 Ir", "Ir*": "Ir to 4 Ir", "CH3C(O)2CHC(CH3)O*": "C to 1 Ir (×2); O to 2 Ir (×2); O to 1 Ir"}, "along_the_path": {"before": {"eV_against_the_top_on_the_structures_mesh": -0.7, "parting_Ir1–C8_Å": 2.17, "forming_C6–O16_Å": 3.7, "bonded": "Ir to 4 Ir; O to 2 Ir (×2); O to 1 Ir"}, "top": {"eV_against_the_top_on_the_structures_mesh": 0.0, "parting_Ir1–C8_Å": 3.2, "forming_C6–O16_Å": 2.22, "bonded": "Ir to 4 Ir; O to 2 Ir (×3)"}, "after": {"eV_against_the_top_on_the_structures_mesh": -0.67, "parting_Ir1–C8_Å": 3.36, "forming_C6–O16_Å": 1.43, "bonded": "Ir to 4 Ir; O to 2 Ir (×3)"}}, "at_the_top": {"bonds_to_the_slab_Å": {"Ir1–Ir(s)": [2.5, 2.57, 2.57, 2.57], "O7–Ir(s)": [2.12, 2.15], "O15–Ir(s)": [2.14, 2.21], "O16–Ir(s)": [1.95, 2.01]}, "own_bonds_Å": {"C2–C6": 1.49, "C6–O7": 1.3, "C6–C8": 1.45, "C8–C10": 1.39, "C10–C11": 1.5, "C10–O15": 1.32}, "bader_charge_e": -1.35, "bader_charges_e": {"Ir1": -0.1, "C2": 0.03, "C6": 0.76, "O7": -1.07, "C8": -0.07, "C10": 0.66, "C11": 0.02, "O15": -1.07, "O16": -0.78}, "work_function_eV": {"clean": 5.81, "with_it": 4.41}, "d_band_centre_of_the_bonded_atoms_when_clean_eV": -2.02, "largest_move_of_a_slab_atom_Å": 0.16, "wavenumbers_cm-1": "146i 65 84 99 101 117 129 148 152 177 196 216 226 251 317 385 402 417 460 519 538 600 650 717 837 923 979 994 1009 1016 1164 1219 1314 1339 1344 1351 1409 1412 1419 1426 1502 2929 2934 2991 3002 3042 3049 3049", "structure_Å": "Ir1 0.00 0.00 1.71; C2 -3.82 -2.50 3.54; H3 -4.73 -2.54 2.93; H4 -3.73 -3.41 4.15; H5 -3.90 -1.63 4.22; C6 -2.63 -2.33 2.66; O7 -2.81 -1.62 1.59; C8 -1.30 -2.50 3.22; H9 -1.26 -2.24 4.28; C10 -0.16 -3.18 2.78; C11 1.09 -3.19 3.61; H12 1.34 -4.23 3.88; H13 0.99 -2.58 4.52; H14 1.92 -2.80 3.00; O15 -0.08 -3.94 1.71; O16 -2.93 -4.19 1.49; Ir(s) -1.38 -1.38 0.04; Ir(s) -1.46 1.33 0.06; Ir(s) 1.34 -1.41 0.03; Ir(s) 1.32 1.34 0.07; Ir(s) -4.29 -1.39 0.06; Ir(s) -1.48 -4.20 0.11; Ir(s) 1.39 -4.16 0.07; Ir(s) -4.29 -4.18 0.10"}}, "run_times": ["a search for a fragment's poses with the learned potential PET-MAD (95 atoms): 1,424 s on 16 vCPUs (Intel Xeon).", "a search for a step's saddles with the learned potential PET-MAD (96 atoms): 3,527 s on 16 vCPUs (Intel Xeon).", "rev-vdW-DF2 search for a saddle and its ends in our DFT code, with the learned potential PET-MAD choosing the steps, 2 runs (96 atoms): 999 to 9,363 s each on 16 vCPUs (AMD EPYC, Intel Xeon).", "rev-vdW-DF2 relaxation of a slab in our DFT code (80 atoms): 58 s on 16 vCPUs (Intel Xeon).", "rev-vdW-DF2 single point on a slab in our DFT code, with a search for lower electronic states, 3 runs (80 to 96 atoms): 29 to 641 s each on 16 vCPUs (AMD EPYC, Intel Xeon).", "r²SCAN+rVV10 single point on a slab in our DFT code, with a search for lower electronic states, 2 runs (80 to 96 atoms): 193 to 995 s each on 16 vCPUs (AMD EPYC, Intel Xeon).", "optB88-vdW single point on a slab in our DFT code, with a search for lower electronic states, 2 runs (80 to 96 atoms): 49 to 86 s each on 16 vCPUs (AMD EPYC, Intel Xeon).", "RPBE single point on a slab in our DFT code, with a search for lower electronic states, 2 runs (80 to 96 atoms): 56 to 60 s each on 16 vCPUs (AMD EPYC).", "searches for saddles and their ends with a learned potential, and not DFT (96 atoms): 21 s on one shared H100.", "rev-vdW-DF2 force constants of an adsorbate by finite differences in our DFT code, 3 runs (96 atoms): 761 to 1,287 s each on 16 vCPUs (AMD EPYC, Intel Xeon)."]}